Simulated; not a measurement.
{"formula": "CaAu", "space_group": "Pnma", "property": "Mössbauer parameters", "of": {"nucleus": "197Au"}, "method": {"name": "r²SCAN", "program": "dft", "known_error": "Those of linear gold(I) were 11 to 38% too small, and those of square-planar gold(III) up to 1.9 mm/s off, most of all where the measured one is near zero."}, "notes": ["Spin–orbit coupling is left out, which can move the gradients at and beside Au. In our tests it moved some heavy elements' by next to nothing, and Bi's in Bi₂Se₃ by over half.", "The line was fitted to shifts from −1.47 to +2.45 mm/s, so one outside that range may be further off."], "structure": {"cell": {"a": 7.487, "b": 4.578, "c": 5.859}, "sites": [["Ca", "4c", 0.1808, 0.25, 0.1366], ["Au", "4c", 0.0403, 0.25, 0.6429]], "relaxed_in": "r²SCAN", "starting_structure": "a calculated one from the Alexandria database"}, "values": {"sites": {"Au": {"isomer_shift_mm_per_s": null, "quadrupole_splitting_mm_per_s": 1.49, "Vzz_1e21_V_per_m2": 13.2, "asymmetry": 0.63, "Vzz_axis": "at 90° to its shortest bond (to Au)"}}}, "ground_state": {"method": "r²SCAN", "program": "dft", "energy_above_hull_meV_per_atom": 0, "magnetic_order": "none"}, "notes_on_the_results": {"notes": ["The parameters are for atoms at rest. Velocities are for the γ ray of 77.3 keV. The splitting has the sign of eQVzz, for the ground level's tabulated quadrupole moment Q of +547 mb (Stone, IAEA, INDC(NDS)-0833, 2021).", "At Au the isomer shift comes out as +6.55 mm/s.", "By Löwdin's projections in the DFT code, Au's d orbitals hold 9.71 electrons, and dxy + dx²−y² − (dxz + dyz)/2 − dz² is −0.01, with z along the axis of Vzz. These counts move charge from anions to cations, so they compare only between sites with like neighbours, and to about 0.03 electron. A positive imbalance makes Vzz more positive, but uneven p orbitals, which aren't counted, often outweigh it.", "The isomer shift is against a source in Pt, from the density at the nucleus by a straight line that is fitted to the measured shifts of 12 sites. It misses those by nearly a fifth of their range, so the shift isn't given as a value."]}, "run_times": {"this_property": ["r²SCAN single point with electric field gradients (8 atoms, 1,920 k-points): 2.4 min on 4 vCPUs (Intel Xeon).", "r²SCAN single point with electric field gradients on a coarser k-mesh as a check (8 atoms, 960 k-points): 41 s on 4 vCPUs (Intel Xeon).", "r²SCAN single point (8 atoms, 480 k-points): 53 s on 4 vCPUs (Intel Xeon).", "Together these used 16 vCPU-minutes."]}}